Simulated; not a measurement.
{"formula": "CsBa2YBr8", "space_group": "P2/m", "property": "relaxed structure and formation energy", "method": {"name": "r²SCAN+rVV10", "program": "dft"}, "notes": ["The hull is built from a list of measured and predicted phases of these elements, in the same method. Most of those were relaxed by a learned potential and then loosely by DFT, which in a few left the potential's cell as it was.", "In our tests the cohesive energies of 22 transition metals missed by 0.4 eV per atom on average, and a compound carries its elements' errors in proportion.", "A label such as Br1 counts that element's sites, in the structure's order.", "The formation energy is relative to bcc Cs, bcc Ba, hcp Y (ferromagnetic in r²SCAN+rVV10, unlike the real metal; the moments lower that metal by about 40 meV per Y atom) and solid Br₂.", "Our list of phases has no other structure of this formula, so none was compared.", "The gap of a halide in r²SCAN+rVV10 is typically 25 to 35% too narrow, by our tests."], "caution": "Some of these results are doubtful; see the notes after them.", "values": {"formation_energy_eV_per_atom": -2.269, "energy_above_hull_meV_per_atom": 93, "cohesive_energy_eV_per_atom": 4.05, "band_gap_eV": 4.04, "gap_is_direct": false, "least_direct_gap_eV": 4.27, "density_g_per_cm3": 4.18, "volume_Å3_per_atom": 37.59, "magnetic_order": "none", "dimensions_of_bonding": 3, "is_polar": false, "nearest_neighbours_Å": {"Y–Br": 2.8, "Ba–Br": 3.2, "Cs–Br": 3.56}, "neighbours": {"Cs": "8 Br (2 at 3.56, 4 at 3.62 and 2 at 3.69 Å)", "Ba": "8 Br (6 at 3.20 to 3.35 and 2 at 3.82 Å)", "Y": "6 Br (2 at 2.80 and 4 at 2.83 Å) [YBr₆ octahedron, angles 82 to 98°]", "Br1": "2 Ba at 3.20 Å (108° apart) and 2 Cs at 3.56 and 3.69 Å", "Br2": "1 Y at 2.80 Å and 2 Ba at 3.28 Å", "Br3": "1 Y at 2.83 Å, 2 Ba at 3.35 and 3.82 Å and 1 Cs at 3.62 Å"}, "lowest_mixture_of_other_formulas": [{"formula": "BaBr2", "space_group": "Pnma", "share_of_atoms": 0.5, "formation_energy_eV_per_atom": -2.556, "structure_is_from": "the Materials Project"}, {"formula": "Cs3Y2Br9", "space_group": "R-3c", "share_of_atoms": 0.292, "formation_energy_eV_per_atom": -2.172, "structure_is_from": "the Materials Project"}, {"formula": "CsY2Br7", "space_group": "Pnma", "share_of_atoms": 0.208, "formation_energy_eV_per_atom": -2.16, "structure_is_by_analogy": true}], "energy_above_that_mixture_meV_per_atom": 93}, "structure": {"cell": {"a": 7.554, "b": 10.32, "c": 6.026, "beta": 106.23}, "sites": [["Cs", "1a", 0, 0, 0], ["Ba", "2l", 0.5, 0.2501, 0.5], ["Y", "1b", 0, 0.5, 0], ["Br", "2m", 0.2779, 0, 0.5846], ["Br", "2n", 0.2238, 0.5, 0.456], ["Br", "4o", 0.2415, 0.2982, 0.9562]], "relaxed_in": "r²SCAN+rVV10", "before_relaxation": {"source": "a calculated one from the Alexandria database", "space_group": "P2/m", "cell": {"a": 7.201, "b": 10.096, "c": 7.302, "beta": 90.15}, "sites": [["Cs", "1a", 0, 0, 0], ["Ba", "2l", 0.5, 0.254, 0.5], ["Y", "1b", 0, 0.5, 0], ["Br", "2m", 0.2576, 0, 0.402], ["Br", "2n", 0.238, 0.5, 0.3189], ["Br", "4o", 0.2283, 0.3019, 0.8521]]}}, "notes_on_the_results": {"notes": ["DFT reaches this structure both by itself and after a learned potential has taken the relaxation's first steps. No distortion of lower symmetry was looked for, except any that an order of spins or orbitals brings, so the crystal may be unstable against one.", "The crystal's relaxation moved far from the starting structure.", "Through its 8 Br, Ba shares edges with 4 Ba and 2 Y, and corners with 2 Y. Through its 6 Br, Y shares edges with 4 Ba, and corners with 4 Ba. That count leaves out Cs.", "No moments survive from a start with parallel spins.", "The band gap is indirect, from the zone-boundary point k = (0, 0.5, 0) to the zone-boundary point k = (0.5, 0, −0.5). The least direct gap lies at a point near k = (0.05, 0.47, −0.43). Here k is in the reciprocal axes of the conventional cell."], "on_the_method": {"known_error": "On compounds with a large volume per atom in our tests, it missed measured formation enthalpies by 0.06 eV per atom and volumes by 1.7% on average. Its competing phases and elements may have used any of our builds. Put on one zero, their energies agreed within 0.13 meV per atom in nine of ten, but about one magnetic run in fifty ended in another state."}}, "run_times": {"relaxation_and_ground_state": ["The learned potential PET-MAD, first guess at the structure, which DFT may not use (12 atoms): 16 s on 4 vCPUs (AMD EPYC).", "r²SCAN+rVV10 single point, 2 runs (12 atoms, 24 k-points, spin-polarised): 18 to 37 s each on 4 vCPUs (Intel Xeon).", "r²SCAN+rVV10 relaxation, 2 runs (12 atoms): 4 s (80 k-points, 2 steps) and 6 s (24 k-points, 7 steps) on 16 vCPUs (AMD EPYC).", "r²SCAN+rVV10 relaxation, 2 runs (12 atoms, 12 k-points): 10 s (2 steps) and 26 s (9 steps) on 4 vCPUs (Intel Xeon).", "r²SCAN+rVV10 single point with band energies, 2 runs (12 atoms, 24 k-points): 5 s (bands at 45 k-points) and 13 s (bands at 79 k-points) on 16 vCPUs.", "r²SCAN+rVV10 single point with band energies (12 atoms, 24 k-points, bands at 15 k-points): 11 s on 4 vCPUs (Intel Xeon).", "Together these used 15 vCPU-minutes."]}}